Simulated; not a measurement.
{"formula": "Y2O2Te", "space_group": "I4/mmm", "property": "point defect", "of": {"defect": "Te vacancy"}, "method": {"name": "HSE06 supercell at one k-point, with the atoms held where r²SCAN left them after a search in PBEsol, and corrected for its size", "program": "VASP 6.6.1, with our DFT code for the band gap and the permittivities, and pydefect 0.10.1 for the correction", "known_error": "Seven anion vacancies' levels were 0.5 eV from measured ones on average."}, "notes": ["Charges from +2 to 0 were calculated, in a supercell of 60 atoms whose images lie 11.1 Å apart. There, at one mean-value k-point, away from Γ, VASP relaxed five defect structures with PBEsol, and then, with r²SCAN, the best at each charge that the defect held. A relaxation stops, often at its first step in the second functional, once it is predicted to gain under 4 meV more in the first or 8 meV in the second, and that gain is counted. One that runs out of steps may have up to 50 meV left. The size correction (after Kumagai and Oba) uses a static permittivity of 14 to 28 by axis.", "A shallow level's depth isn't the hybrid's own, since the model takes its mass and permittivity from the study in r²SCAN.", "The remaining notes are on the crystal's structure and ground state.", "The gap in r²SCAN is typically 20 to 30% too narrow, by our tests."], "caution": "Some of these results are doubtful; see the notes after them.", "structure": {"cell": {"a": 3.924, "c": 12.464}, "sites": [["Y", "4e", 0, 0, 0.3367], ["O", "4d", 0, 0.5, 0.25], ["Te", "2a", 0, 0, 0]], "relaxed_in": "r²SCAN", "starting_structure": "a calculated one from the Materials Project"}, "values": {"host_band_gap_eV": 1.65, "stable_charges": [2, 1, 0], "further_charges_may_be_stable": true, "transition_levels": [{"charges": "+2/+1", "above_valence_band_eV": 1.46, "below_conduction_band_eV": 0.19, "kind": "shallow donor"}, {"charges": "+1/0", "above_valence_band_eV": 1.6, "below_conduction_band_eV": 0.05, "kind": "shallow donor"}]}, "ground_state": {"method": "r²SCAN", "program": "our DFT code", "energy_above_hull_meV_per_atom": 0, "magnetic_order": "none"}, "notes_on_the_results": {"notes": ["VASP then ran HSE06 on two of the defect's structures and on the perfect cell, with the atoms held. Those are the states that were stable in r²SCAN or might become so, and the hybrid hasn't tested any other charge. The valence-band top is the perfect cell's highest level, moved by r²SCAN's step from its k-point to the true top, and the gap of 1.7 eV is HSE06's by our DFT code. These values leave out spin–orbit coupling, which narrows the ground state's gap by 0.02 eV.", "As the Fermi level rises through the gap, the defect's charge goes from +2 to +1, then 0. (+2/+1) is shallow: no deeper state of its electron was found, and a hydrogen-like model with a calculated band mass of 1.7 free-electron masses binds it by roughly 0.19 eV. (+1/0) is shallow: no deeper state of its electron was found, and a hydrogen-like model with a calculated band mass of 1.7 free-electron masses binds it by roughly 0.047 eV. No negative state was found to be stable in the gap.", "Counting from the valence-band top, the study from r²SCAN's energies, in the same gap, has (+2/+1) shallow, about 0.19 eV from the conduction-band bottom by a hydrogen-like model; (+1/0) shallow, about 0.047 eV from the conduction-band bottom by a hydrogen-like model.", "At a charge of +2, its 10 nearest Y (at first 3.44 to 4.20 Å away) move about 0.05 Å outwards, its 8 nearest O (at first 3.68 Å away) move by under 0.05 Å on average, and its 4 nearest Te (at first 3.92 Å away) move about 0.45 Å inwards.", "In HSE06 some of the charge is in a band at a charge of +1, so that state is left out.", "No run was made at a negative charge, since the search stops where PBEsol shows no level of the defect's own for more electrons, so such a state isn't ruled out.", "These further numbers aren't settled. A state at a charge of +1 isn't counted, since some of the charge is in a band. If it is counted, then by HSE06's own states, at +2 and +1, (+2/+1) lies 0.12 eV inside the conduction band. The energy of so spread an electron depends on the cell. At its one k-point, the perfect crystal's lowest empty level lies 0.25 eV above the conduction-band bottom, and the electron gains up to 0.11 eV by exchange with itself."]}, "run_times": {"this_property": ["Our DFT code, r²SCAN single point (5 atoms, 100 k-points): 4 s on 4 vCPUs (AMD EPYC).", "Our DFT code, HSE06 single point with band energies (5 atoms, 147 k-points, bands at 4 k-points): 6.1 min on 16 vCPUs (AMD EPYC).", "Our DFT code, r²SCAN single point with band energies (5 atoms, 243 k-points, bands at 4 k-points): 5 s on 4 vCPUs (AMD EPYC).", "Our DFT code, r²SCAN DFPT Γ-point phonons, permittivity and Born charges with their ground state (5 atoms, 147 k-points, further k-points of its own for the field's response): 34 s on 4 vCPUs (AMD EPYC).", "pydefect, finite-size charge corrections, 6 runs: 2 to 5 s each on 4 vCPUs (AMD EPYC), summing to 18 s.", "Its runs, timed or not, include those on the perfect crystal, and the semilocal search for the defect's structures."]}}